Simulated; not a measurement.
{"formula": "NiIr2F9", "space_group": "P321", "property": "surface energy and work function", "of": {"face": "(0 0 0 1)", "termination": "half a plane of F, with Ir at 1.17 Å, 3 F at 2.33 Å and Ni at 3.59 Å beneath it as cut"}, "method": {"name": "r²SCAN on a slab", "program": "dft", "known_error": "In our r²SCAN tests on four faces of Fe and Ni, work functions were 0.25 to 1.0 eV too low, and Fe's mean surface energy matched measurement; other magnets' are untested."}, "notes": ["The slab was started in the crystal's magnetic order, and no other was tried at the face.", "The surface stress is rough: in our test on one face of a metal, it went from 0.8 to 1.9 N/m with the mesh and the thickness.", "The moments are sizes, for each element's outermost atoms, however deep those lie. Each is within a sphere whose radius is about 0.4 of its atom's shortest bond, so a change in that bond at the face changes the value by that alone.", "The cut leaves half of one plane on each side, and a face that ends in a whole plane can have very different values.", "The cut breaks 14.1 Ir–F (2.00 Å) bonds per nm², for the two new faces together.", "The slab's atoms weren't shaken in DFT, so any distortion that orders the orbitals at the face may have been missed. In our tests with a U on six faces whose ions have a choice of orbitals, shaking lowered two surface energies, by 12 and 23%.", "The slab is bare and stoichiometric. A learned potential (PET-OMat) chose its cut and starting positions, from which r²SCAN relaxed it. A reconstruction may have been missed, and no other thickness was tried.", "The values leave out spin–orbit coupling.", "The remaining notes are on the crystal's structure and ground state.", "Without a U, r²SCAN can turn an insulating oxide or halide with moments into a metal.", "r²SCAN can give a metal moments that are too large, or that the real one lacks, and can choose the wrong order."], "caution": "Some of these results are doubtful; see the notes after them.", "structure": {"cell": {"a": 4.959, "c": 7.185}, "sites": [["Ni", "1a", 0, 0, 0], ["Ir", "2d", "1/3", "2/3", 0.3368], ["F", "3f", 0.6519, 0, 0.5], ["F", "6g", 0.0383, 0.3347, 0.1759]], "relaxed_in": "r²SCAN", "starting_structure": "a calculated one, made by putting other elements into a structure from the Materials Project or the Crystallography Open Database and relaxing it with the learned potential PET-OMat", "slab": {"atoms": 48, "thickness_A": 14.4, "surface_cell": {"a": 4.96, "b": 8.59, "gamma": 90.0}}}, "values": {"surface_energy_J_per_m2": 0.67, "work_function_eV": 7.65, "tensile_surface_stress_averaged_over_directions_N_per_m": 0.5, "outer_atoms_move_out_from_slab_middle_A": {"F": {"least": -0.56, "greatest": 0.91}}, "moment_within_spheres_of_topmost_atoms_μB": {"Ni": 1.67}, "their_moment_within_spheres_in_the_crystal_μB": {"Ni": 1.72}}, "ground_state": {"method": "r²SCAN", "program": "dft", "energy_above_hull_meV_per_atom": 58, "magnetic_order": "ferromagnetic", "kind_of_order_is_decided_in_this_method": false}, "notes_on_the_results": {"notes": ["Relaxing forms new Ir–F bonds of 2.03 Å in place of severed ones.", "It moves F atoms by up to 2.6 Å, so the values are of a face that has rearranged, and may no longer end as it was cut.", "In r²SCAN+U (U = 2.4 eV on Ni) the crystal is a metal. Here it's relaxed and cut without the U, which our slabs keep only for closed shells, or for magnets with a clear gap. The slab's d or f electrons may still have settled in other orbitals than the crystal's, which isn't checked directly.", "The remaining notes are on the crystal's structure and ground state.", "The magnetic order is undecided, since the lowest states are too close to rank with confidence.", "The Ni ions lie on a symmetry axis and, by a rough count from the net moment, may have their d level partly filled. Uniform strains that split it led to no clearly lower state, but no run started from a Jahn–Teller distortion that alternates from ion to ion. So r²SCAN could have missed a gap that needs such a distortion, or an order of the orbitals or charges.", "The ground state's Fermi level lies about 0.3 eV below a gap of about 1.6 eV, with 1 hole between them for every 12 atoms.", "Spin–orbit coupling takes the ground state's density of states at the Fermi level from 0.30 to 0.43 per eV per atom."]}, "run_times": {"this_property": ["The learned potential PET-OMat, first guess at the structure, which DFT may not use (12 atoms): 11 s on 4 vCPUs (Intel Xeon).", "The learned potential PET-OMat, screening and relaxations of candidate slabs, 4 runs (at most 96 atoms): from 2.7 min (1 face) to 8.0 min (13 faces) on 16 vCPUs (AMD EPYC), summing to 18 min.", "r²SCAN relaxation in a fixed cell, 4 runs (spin-polarised, cell with vacuum): from 4.0 min (48 atoms, 40 k-points, 9 steps) to 14 min (96 atoms, 16 k-points, 11 steps) on 16 vCPUs (AMD EPYC), summing to 30 min.", "r²SCAN relaxation in a fixed cell (36 atoms, 48 k-points, spin-polarised, cell with vacuum, 7 steps): 14 s on one H100 GPU.", "r²SCAN single point, 7 runs (spin-polarised): from 2.0 min (12 atoms, 1,320 k-points) to 9.5 min (96 atoms, 30 k-points, cell with vacuum) on 16 vCPUs (AMD EPYC), summing to 32 min.", "r²SCAN single point, 3 runs (spin-polarised): from 8 s (12 atoms, 1,408 k-points) to 14 s (24 atoms, 768 k-points) on one H100 GPU, summing to 35 s.", "r²SCAN single point with band energies (48 atoms, 55 k-points, bands at 18 k-points, spin-polarised, cell with vacuum): 9.3 min on 16 vCPUs (Intel Xeon).", "Together these used 24 vCPU-hours and 49 s of an H100.", "These runs were for 5 cuts of its faces together."]}}